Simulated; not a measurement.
{"formula": "Ca6Ag2S", "space_group": "P2_1/c", "property": "plasma frequency and Fermi velocity", "method": {"name": "r²SCAN", "program": "The DFT code and BoltzTraP2 26.3.1", "known_error": "In our tests on 28 metals, its plasma frequencies missed the measured ones by 13% in the median and were mostly too high, most of all in the magnets Fe and FeSn, at 1.7 and 2.6 times the measured."}, "notes": ["BoltzTraP2 interpolated the bands from 2006 irreducible k-points. The sums over the Fermi surface are at 300 K, without spin–orbit coupling. The plasma frequency is Drude's, unscreened. All electrons are taken to have one mean free path λ, which isn't calculated. Correlations that make electrons heavier are left out."], "structure": {"cell": {"a": 6.975, "b": 7.918, "c": 12.295, "beta": 123.35}, "sites": [["Ca", "4e", 0.1155, 0.0375, 0.2527], ["Ca", "4e", 0.2257, 0.6849, 0.064], ["Ca", "4e", 0.3905, 0.1803, 0.0614], ["Ag", "4e", 0.3007, 0.1087, 0.7555], ["S", "2a", 0, 0, 0]], "relaxed_in": "r²SCAN", "starting_structure": "a calculated one from the Alexandria database"}, "values": {"plasma_frequency_eV": 2.42, "rms_fermi_velocity_1e5_m_per_s": 3.16, "resistivity_times_mean_free_path_1e-16_ohm_m2": 28.5, "lowest_plasma_frequency_eV": 2.17, "highest_plasma_frequency_eV": 2.69, "resistivity_times_mean_free_path_along_best_axis_1e-16_ohm_m2": 23.9, "resistivity_times_mean_free_path_along_worst_axis_1e-16_ohm_m2": 34.0}, "ground_state": {"method": "r²SCAN", "program": "dft", "energy_above_hull_meV_per_atom": 72, "magnetic_order": "none"}, "notes_on_the_results": {"notes": ["The plasma frequency is 2.69 eV at 8° from the normal to the ab plane, 2.37 along b and 2.17 at 8° from a, with a root mean square of 2.42. On their own k-mesh, these sums have 0.71 states per eV and atom at the Fermi level.", "The resistivity times λ is 23.9 × 10⁻¹⁶ Ω m² at 2° from the normal to the ab plane, 29.5 along b and 34.0 at 2° from a, with a harmonic mean of 28.5."]}, "run_times": {"this_property": ["r²SCAN single point with band energies, 10 runs (18 atoms, 90 k-points): from 14 s (bands at 45 k-points) to 2.5 min (bands at 767 k-points) on 16 vCPUs, summing to 12 min.", "BoltzTraP2, band interpolation and Boltzmann transport, 5 runs (18 atoms): from 2 s (8 bands, 45 irreducible k-points) to 21 s (9 bands, 2,006 irreducible k-points) on 4 vCPUs (Intel Xeon), summing to 31 s.", "Together these used 3.2 vCPU-hours."]}}